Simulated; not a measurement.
{"formula": "NiRh5Pt6", "space_group": "Immm", "property": "Bader charges", "method": {"name": "r²SCAN, with Bader's analysis of the density", "program": "our DFT code", "known_error": "In our tests on over 100 crystals, our DFT code's and VASP's mean charges of an element differed by 0.01 e in the median, and by about 0.3 e at most, in perchlorates, where our DFT code's match a calculation with all the electrons."}, "notes": ["A Bader charge is not an oxidation state: in a salt it's usually smaller, and in an alloy it also counts how the atoms share the space.", "Our own script averages the atoms' charges, and gives any maximum of the density on a bond between two like atoms of a non-metal or metalloid to those atoms.", "Electrons between the atoms, as in an electride, count as an atom's unless the density has a maximum there.", "The values leave out spin–orbit coupling.", "The remaining notes are on the crystal's structure and ground state.", "The magnetic orders were compared without spin–orbit coupling, which is strong on Rh, and can change which is lowest.", "r²SCAN can give a metal moments that are too large, or that the real one lacks, and can choose the wrong order."], "structure": {"cell": {"a": 3.856, "b": 7.732, "c": 11.562}, "sites": [["Ni", "2a", 0, 0, 0], ["Rh", "2d", 0.5, 0, 0.5], ["Rh", "4i", 0, 0, 0.335], ["Rh", "4j", 0.5, 0, 0.1665], ["Pt", "4h", 0, 0.2565, 0.5], ["Pt", "8l", 0, 0.2469, 0.1655]], "relaxed_in": "r²SCAN", "starting_structure": "a calculated one from the Alexandria database"}, "values": {"mean_charges_e": {"Ni": 0.47, "Rh": 0.18, "Pt": -0.23}, "mean_basin_volumes_Å3": {"Ni": 10.1, "Rh": 13.5, "Pt": 15.8}}, "ground_state": {"method": "r²SCAN", "program": "our DFT code", "energy_above_hull_meV_per_atom": 15, "magnetic_order": "ferromagnetic"}, "run_times": {"this_property": ["Our DFT code, r²SCAN single point with Bader charges (12 atoms, 540 k-points, spin-polarised): 95 s on 16 vCPUs (Intel Xeon)."]}}